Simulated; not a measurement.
{"formula": "NiInGaF6", "space_group": "P312", "property": "relaxed structure and formation energy", "method": {"name": "r²SCAN+U (U = 2.4 eV on Ni)", "program": "dft", "known_error": "On oxides and halides with a U in our tests, it missed measured formation enthalpies by 0.03 eV per atom and volumes by 1% on average. Its competing phases and elements may have used any of our builds. Put on one zero, their energies agreed within 0.13 meV per atom in nine of ten, but about one magnetic run in fifty ended in another state."}, "notes": ["A learned potential took the relaxation's first steps, and DFT finished it. No distortion of lower symmetry was looked for, except any that an order of spins or orbitals brings, so the crystal may be unstable against one.", "The hull is built from a list of measured and predicted phases of these elements, in the same method. Most of those were relaxed by a learned potential and then loosely by DFT, which in a few left the potential's cell as it was.", "The energies of the metals with a U, and of O₂, F₂ and Cl₂, each have a shift that is fitted to measured formation enthalpies.", "In our tests on fluorides of Cr and Co, the method favoured the metal's higher valence by about 0.2 eV per metal atom, which bears on the energy above the hull.", "Our list of phases has no other structure of this formula, so none was compared.", "In our tests on five chlorides and bromides, the gap in r²SCAN with a U was up to 1.5 eV too narrow. We have tested no fluoride, whose gap may be several eV too narrow.", "r²SCAN+U can choose the wrong magnetic order, or give one to a crystal that really has none."], "caution": "Some of these results are doubtful; see the notes after them.", "values": {"formation_energy_eV_per_atom": -2.456, "energy_above_hull_meV_per_atom": 99, "band_gap_eV": 3.45, "gap_is_direct": false, "least_direct_gap_eV": 3.57, "density_g_per_cm3": 4.19, "volume_Å3_per_atom": 15.71, "magnetic_order": "ferromagnetic", "kind_of_order_is_decided_in_this_method": false, "net_moment_μB_per_formula_unit": 2.0, "dimensions_of_bonding": 3, "is_polar": false, "nearest_neighbours_Å": {"Ga–F": 1.9, "Ni–F": 2.01, "In–F": 2.75}, "neighbours": {"Ni": "6 F at 2.01 Å [NiF₆ octahedron, angles 77 to 95°]", "In": "6 F at 2.75 Å [InF₆ octahedron, angles 76 to 106°]", "Ga": "6 F at 1.90 Å [GaF₆ octahedron, angles 82 to 95°]", "F": "1 Ga at 1.90 Å, 1 Ni at 2.01 Å (Ga–F–Ni 100°) and 1 In at 2.75 Å"}, "shortest_distances_of_other_pairs_Å": {"Ni–Ga": 3.01}, "lowest_mixture_of_other_formulas": [{"formula": "InGaF6", "space_group": "R-3", "share_of_atoms": 0.889, "formation_energy_eV_per_atom": -2.875, "structure_is_from": "Alexandria"}, {"formula": "Ni", "share_of_atoms": 0.111}], "energy_above_that_mixture_meV_per_atom": 99}, "structure": {"cell": {"a": 5.212, "c": 6.013}, "sites": [["Ni", "1a", 0, 0, 0], ["In", "1d", "1/3", "2/3", 0.5], ["Ga", "1e", "2/3", "1/3", 0], ["F", "6l", 0.3492, 0.0475, 0.8231]], "relaxed_in": "r²SCAN+U (U = 2.4 eV on Ni)", "before_relaxation": {"source": "a calculated one from the Alexandria database", "space_group": "P312", "cell": {"a": 5.312, "c": 5.975}, "sites": [["Ni", "1a", 0, 0, 0], ["In", "1d", "1/3", "2/3", 0.5], ["Ga", "1e", "2/3", "1/3", 0], ["F", "6l", 0.3479, 0.0504, 0.8192]]}}, "notes_on_the_results": {"notes": ["Another state ties with parallel spins, which are shown by convention.", "The lowest orders that were compared lie within 1 meV per magnetic atom of each other, so in this method the crystal would order only below about 10 K, if at all, unless other pairs of spins couple more strongly.", "Through its 6 F, Ni shares edges with 3 Ga, and corners with 6 In. Through its 6 F, In shares corners with 6 Ni and 6 Ga. Through its 6 F, Ga shares edges with 3 Ni, and corners with 6 In.", "The formation energy is relative to Ni's fitted energy, tetragonal In, α-Ga and F₂'s fitted energy.", "The lowest calculated mixture of competing phases rests on the fitted energy of Ni, with which that metal's compounds are usually off by 0.1 eV for each of its atoms, and seldom by over 0.3. Alloys and other metal-rich compounds of Ni are left out in r²SCAN+U, and one of them might lower the mixture.", "The magnetic order is undecided, since the lowest states are too close to rank with confidence.", "The gap depends on the order: in r²SCAN+U and on the same k-points, another state, with opposed spins and no net moment, has a gap that is 0.16 eV wider.", "Occupations of the d shells' natural orbitals, out of 1 for each spin, with U = 2.4 eV on Ni: Ni, majority 1.00 × 5 and minority 1.00 × 3, 0.10 × 2.", "The band gap runs from the top of the valence bands at a point near k = (0.33, 0.33, 0.21) in the majority spin to the bottom of the conduction bands at a point near k = (0.33, 0.33, 0.33) in the other. At their nearest, the two edges' k-points lie 0.12 Å⁻¹ apart. The least direct gap within one spin lies at a point near k = (0.33, 0.33, 0.22). Here k is in the reciprocal axes of the conventional cell."]}, "run_times": {"relaxation_and_ground_state": ["The learned potential PET-OMat, first guess at the structure, which DFT may not use (9 atoms): 9 s on 4 vCPUs (Intel Xeon).", "r²SCAN+U single point, 8 runs: from 7 s (9 atoms, 81 k-points, light settings) to 25 s (18 atoms, 48 k-points, spin-polarised, light settings) on 4 vCPUs, summing to 1.9 min.", "r²SCAN+U relaxation (9 atoms, 81 k-points, spin-polarised, 7 steps): 27 s on 4 vCPUs (Intel Xeon).", "r²SCAN+U relaxation, 3 runs (spin-polarised, 2 steps): from 7 s (9 atoms, 294 k-points) to 26 s (18 atoms, 144 k-points) on 16 vCPUs (AMD EPYC), summing to 44 s.", "r²SCAN+U single point with band energies, 2 runs (9 atoms, 288 k-points, spin-polarised): 9 s (bands at 68 k-points) and 13 s (bands at 63 k-points) on 16 vCPUs (AMD EPYC).", "r²SCAN+U single point with band energies (9 atoms, 288 k-points, bands at 36 k-points, spin-polarised): 16 s on 4 vCPUs (AMD EPYC).", "Together these used 29 vCPU-minutes."]}}